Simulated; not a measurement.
{"formula": "KCuTe", "space_group": "P-6m2", "property": "band gap", "method": {"name": "HSE06, without phonons or spin–orbit coupling, but for the values that name the coupling", "program": "dft", "known_error": "In our tests on 80 compounds of Cu or Ag, HSE06 missed the measured gap by 0.35 eV on average, and was usually too narrow."}, "notes": ["The change that spin–orbit coupling makes to the gap is from HSE06 made self-consistent with it."], "structure": {"cell": {"a": 4.411, "c": 5.008}, "sites": [["K", "1a", 0, 0, 0], ["Cu", "1d", "1/3", "2/3", 0.5], ["Te", "1f", "2/3", "1/3", 0.5]], "relaxed_in": "r²SCAN+rVV10", "starting_structure": "a calculated one from the Alexandria database"}, "values": {"band_gap_eV": 1.62, "gap_type": "indirect", "valence_top_at": "A", "conduction_bottom_at": "Γ", "least_direct_gap_eV": 1.77, "least_direct_gap_at": "Γ", "band_gap_with_spin_orbit_eV": 1.44, "least_direct_gap_with_spin_orbit_eV": 1.6}, "ground_state": {"method": "r²SCAN+rVV10", "program": "dft", "energy_above_hull_meV_per_atom": 10, "band_gap_eV": 0.97, "band_gap_with_spin_orbit_eV": 0.85, "magnetic_order": "none"}, "notes_on_the_results": {"notes": ["The remaining notes are on the crystal's structure and ground state.", "Another structure of this formula, a measured one (COD 7221373) in space group P6_3/mmc, lies 8 meV per atom below the crystal."]}, "run_times": {"this_property": ["HSE06 single point, 2 runs (3 atoms): 4 s (4×4×4 k-mesh) and 13 s (6×6×6 k-mesh) on 16 vCPUs (Intel Xeon).", "HSE06+SOC single point (3 atoms, 4×4×4 k-mesh): 21 s on 16 vCPUs (Intel Xeon).", "Together these used 10 vCPU-minutes."]}}